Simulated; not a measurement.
{"material": "amorphous Sn₅₀In₃₀Ge₂₀ oxide", "family": "amorphous oxide semiconductors", "design": {"base": "Sn", "second": "In", "second_percent": 30, "third": "Ge", "third_percent": 20, "fourth": null, "fourth_percent": 0}, "nominal_atomic_percent": {"Ge": 7.02, "In": 10.53, "O": 64.91, "Sn": 17.54}, "method": "One cell of this glass, which learned potentials quenched from the melt and DFT then relaxed. One cell's values scatter about the glass's. Springs kept the hot anions from pairing. So fast a quench leaves more disorder than a real glass has, and the composition may really crystallise or unmix. VASP then calculated the cells in r²SCAN+rVV10 at one k-point, without spin. A cell counts as relaxed if no force is over 0.15 eV/Å. A learned potential proposes how the ions follow a strain or a field, and directions in which it slides are pinned. That can leave one cell's modulus a fifth too high. The moduli are Voigt's averages, an upper bound. Neighbours are counted within 1.32 times the cation's usual distance to its three nearest anions, and their means are over the cations. The mean bond length averages each kind of bond's median. The formation energy is from the elements' crystals and molecules, whose runs had their own cutoff and k-meshes, with no correction. The electrons' responses are plain r²SCAN's. ε∞ is from our DFT code, by perturbation theory on a 3×3×3 mesh, with the cells as VASP had relaxed them. The ions' part of κ is VASP's, with Born charges from a finite field at one k-point. The spectrum is VASP's, of independent electrons on a 3×3×3 mesh, with the empty bands raised by HSE06's shift. Tauc's line is fitted where α is 30,000 to 200,000 per cm, and no gap is given where it ends well below the cells' lowest transitions. The index is at 633 nm, from our DFT code's ε∞, with that spectrum's dispersion.", "check_against_measurements": {"summary": "Against measurements on dense films and bulk glasses of oxides and oxynitrides, this method's mean error, and its root-mean-square error in a change, were: density 1% low and 5% (45 cases); Young's modulus 18% low and 21% (29 cases); index 1% high and 3% (34 cases); dielectric constant κ 3% low and 37% (76 cases); Tauc gap 13% low and 23% (31 cases, and 1 with no value). Over amorphous materials of all sorts, they were 1% high and 2% for 50 bond lengths, and 1% high and 13% for 53 coordination numbers. No formation energy or thermal conductivity was compared. Those cases had ε∞ from VASP's finite field at one k-point, so the index and κ with our DFT code's ε∞ haven't been compared with measurements.", "properties": {"density": {"bar": "met", "least_change_taken_as_resolved": "12%"}, "Young's modulus": {"bar": "missed, with an error in a change of 21% (23% among films), against a bar of 11% and 64% for predicting no change", "least_change_taken_as_resolved": "26%"}, "refractive index": {"bar": "missed, with an error in a change of 4.1% among films, against a bar of 3.5% and 19% for predicting no change", "least_change_taken_as_resolved": "7%"}, "dielectric constant κ": {"bar": "missed, with an error in a change of 37% (45% among films), against a bar of 15% and 90% for predicting no change", "least_change_taken_as_resolved": "57%"}, "mean bond length": {"bar": "missed, with an error in a change of 2.7% among films, against a bar of 2% and 22% for predicting no change", "least_change_taken_as_resolved": "4%"}, "mean coordination number": {"bar": "missed, with an error in a change of 13% (15% among films), against a bar of 10% and 69% for predicting no change", "least_change_taken_as_resolved": "17%"}}}, "atoms_in_the_cell": {"Ge": 7, "In": 10, "O": 63, "Sn": 17}, "density_g_per_cm3": 6.487, "youngs_modulus_gpa": 116.94, "mean_coordination": 5.588, "mean_bond_length_angstrom": 2.059, "formation_energy_ev_per_atom": -1.764, "static_dielectric_constant": 16.689, "refractive_index": 2.118, "bulk_modulus_gpa": 103.606, "shear_modulus_gpa": 44.57, "electronic_dielectric_constant": 4.271, "hse06_gap_between_levels_at_gamma_ev": 2.407, "failures": [], "structure_from_the_learned_potential": {"cubic_cell_side_angstrom": 10.66, "positions_angstrom": {"Ge": [[2.247, 10.454, 9.293], [3.169, 3.95, 8.464], [0.209, 9.933, 6.812], [8.467, 2.737, 4.323], [4.508, 0.921, 7.452], [1.046, 6.754, 0.217], [5.32, 7.141, 9.104]], "In": [[9.741, 9.352, 9.948], [10.073, 4.673, 1.911], [6.403, 5.203, 2.255], [8.922, 5.583, 5.045], [0.448, 2.51, 10.044], [8.65, 1.341, 0.948], [3.123, 7.847, 6.542], [8.094, 1.412, 7.681], [8.099, 4.646, 9.775], [1.49, 0.276, 1.738]], "O": [[3.77, 4.216, 10.113], [1.498, 2.966, 5.901], [9.365, 3.216, 0.385], [0.777, 5.051, 0.437], [7.913, 8.958, 0.489], [6.945, 7.091, 3.137], [9.651, 4.959, 8.45], [2.173, 1.418, 9.787], [6.547, 4.146, 0.499], [4.294, 5.097, 2.008], [1.533, 9.204, 3.265], [9.162, 7.701, 8.603], [8.625, 1.348, 3.062], [10.377, 7.837, 0.71], [8.972, 3.595, 5.879], [1.391, 2.542, 1.404], [4.153, 1.297, 5.771], [3.787, 7.571, 8.477], [2.061, 7.03, 4.759], [7.685, 4.269, 3.717], [6.507, 8.463, 8.573], [7.112, 9.172, 5.509], [6.033, 3.45, 6.208], [6.608, 1.188, 0.555], [8.382, 5.787, 1.073], [7.145, 2.942, 8.882], [9.916, 6.473, 3.257], [2.325, 9.536, 0.177], [6.083, 5.648, 8.599], [0.272, 5.441, 6.22], [3.992, 9.358, 5.261], [3.531, 10.632, 2.655], [4.277, 2.455, 8.382], [3.309, 2.717, 3.444], [10.445, 0.362, 0.551], [6.008, 2.19, 3.33], [2.4, 7.029, 1.325], [1.453, 3.814, 8.586], [5.257, 7.278, 0.178], [9.237, 9.035, 3.067], [1.31, 7.022, 9.192], [4.625, 5.011, 4.577], [5.016, 9.958, 0.529], [9.095, 9.998, 7.327], [0.991, 8.244, 6.743], [0.668, 9.967, 8.659], [1.696, 0.113, 6.36], [8.337, 0.301, 9.585], [7.986, 1.336, 5.465], [10.047, 2.081, 8.166], [7.428, 6.267, 6.388], [4.3, 7.756, 2.918], [3.661, 5.01, 7.206], [5.037, 7.196, 5.856], [9.48, 7.52, 5.727], [6.409, 10.022, 3.213], [10.086, 3.451, 3.582], [6.104, 0.493, 8.097], [10.219, 9.962, 5.094], [3.621, 10.252, 8.213], [1.772, 4.727, 2.919], [4.314, 2.141, 0.895], [1.166, 1.055, 3.683]], "Sn": [[3.83, 8.406, 1.048], [1.356, 2.999, 3.975], [3.205, 6.079, 3.447], [10.65, 6.664, 7.753], [5.6, 5.363, 6.538], [0.194, 8.101, 4.263], [5.633, 8.418, 4.299], [6.606, 10.016, 9.955], [5.544, 2.833, 10.098], [3.043, 3.65, 1.41], [8.547, 7.624, 1.872], [8.305, 10.356, 4.28], [7.973, 8.184, 7.028], [2.562, 10.539, 4.546], [4.84, 2.958, 4.711], [5.296, 0.767, 2.123], [0.019, 3.618, 7.057]]}}, "structure_relaxed_by_dft": {"cubic_cell_side_angstrom": 10.623, "positions_angstrom": {"Ge": [[2.245, 10.412, 9.261], [3.156, 3.929, 8.412], [0.199, 9.927, 6.799], [8.415, 2.721, 4.297], [4.487, 0.901, 7.406], [1.062, 6.724, 0.207], [5.306, 7.092, 9.113]], "In": [[9.707, 9.321, 9.92], [10.041, 4.656, 1.892], [6.353, 5.2, 2.253], [8.891, 5.558, 5.009], [0.439, 2.481, 9.993], [8.61, 1.357, 0.931], [3.12, 7.826, 6.558], [8.054, 1.418, 7.64], [8.054, 4.652, 9.732], [1.47, 0.263, 1.748]], "O": [[3.759, 4.222, 10.058], [1.512, 2.967, 5.887], [9.333, 3.222, 0.364], [0.832, 5.007, 0.438], [7.872, 8.924, 0.49], [6.931, 7.068, 3.145], [9.62, 4.94, 8.415], [2.183, 1.425, 9.725], [6.523, 4.121, 0.517], [4.258, 5.082, 1.989], [1.539, 9.168, 3.269], [9.127, 7.664, 8.583], [8.59, 1.342, 3.036], [10.345, 7.796, 0.699], [8.93, 3.568, 5.864], [1.373, 2.518, 1.397], [4.128, 1.291, 5.724], [3.767, 7.535, 8.503], [2.065, 7.005, 4.766], [7.644, 4.265, 3.7], [6.476, 8.417, 8.55], [7.092, 9.138, 5.493], [6.012, 3.418, 6.192], [6.573, 1.193, 0.544], [8.357, 5.774, 1.049], [7.12, 2.936, 8.846], [9.895, 6.448, 3.237], [2.305, 9.492, 0.181], [6.078, 5.601, 8.595], [0.276, 5.417, 6.174], [3.989, 9.328, 5.266], [3.523, 10.569, 2.64], [4.264, 2.438, 8.335], [3.296, 2.706, 3.423], [10.407, 0.371, 0.546], [5.999, 2.199, 3.308], [2.399, 7.009, 1.333], [1.44, 3.803, 8.549], [5.256, 7.234, 0.229], [9.217, 9.007, 3.054], [1.315, 6.992, 9.14], [4.644, 5.008, 4.536], [4.985, 9.931, 0.501], [9.043, 9.962, 7.307], [0.986, 8.23, 6.713], [0.662, 9.931, 8.635], [1.698, 0.139, 6.359], [8.31, 0.309, 9.55], [7.924, 1.326, 5.439], [10.024, 2.038, 8.111], [7.419, 6.225, 6.381], [4.294, 7.728, 2.925], [3.654, 5.003, 7.159], [5.035, 7.178, 5.872], [9.443, 7.492, 5.712], [6.381, 9.994, 3.198], [10.041, 3.429, 3.563], [6.083, 0.476, 8.056], [10.177, 9.942, 5.08], [3.62, 10.185, 8.181], [1.742, 4.723, 2.922], [4.28, 2.147, 0.892], [1.154, 1.052, 3.684]], "Sn": [[3.822, 8.39, 1.068], [1.35, 2.993, 3.961], [3.187, 6.059, 3.44], [10.612, 6.639, 7.71], [5.599, 5.336, 6.52], [0.203, 8.072, 4.267], [5.615, 8.392, 4.3], [6.579, 9.981, 9.907], [5.521, 2.826, 10.063], [2.997, 3.663, 1.365], [8.52, 7.596, 1.867], [8.272, 10.321, 4.255], [7.935, 8.149, 7.012], [2.57, 10.52, 4.548], [4.823, 2.958, 4.684], [5.27, 0.777, 2.109], [0.011, 3.603, 7.028]]}}, "run_times": ["r²SCAN response to a field in our DFT code, 4 runs (97 atoms): 27 to 36 s each on one H100."]}